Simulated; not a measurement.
{"material": "Fm-3m Ag(100) on Pnma PtGe(011)", "family": "joints between two conductors", "design": {"substrate": "PtGe", "film": "Ag", "fit": 1}, "method": "One abrupt interface between two stoichiometric slabs in vacuum, at 0 K, with the film strained to the substrate. Indices are on the axes of each space group's standard setting. Each crystal was relaxed beforehand in r²SCAN+rVV10 in VASP. The learned potential PET-MAD ranked its faces and endings, and with D3 chose the arrangement, and but for magnetic metals and some other magnets set the film's thinning and inner displacements and each slab's far face, which DFT holds as they are. r²SCAN+rVV10 in our DFT code (PAW, 480 eV, dipole correction) relaxed up to 6 Å on each side of the interface, and the same atoms of each slab alone, for up to three pairs of endings. The values are those of the pair with the highest work of separation less the cost of its two cuts, which is the potential's less what the bare slabs gain in DFT.", "check_against_measurements": {"summary": "The works were compared with published values for 30 pairs. The 6 pairs of solid elements, whose values rest on estimated surface energies, were 0.27 J/m² off (root mean square), but the 24 of a metal on a carbide, nitride or boride, mostly measured as liquid drops and then raised by 28% (the median by which the solid metals' calculated surface energies exceed their liquids' measured surface tensions), were 1.3 J/m² too high on average, and their differences hardly beat predicting none (1.15 against 1.26 J/m²). The work functions of 41 faces, nearly all of elements, were 0.31 eV off, and 0.11 eV too low on average. Works between other compounds, and the distance, are unchecked. About a fifth of the library was added after this comparison: most of its magnets, ordered alloys and semimetals, every crystal of over 24 atoms, and those with Pr, Nd or a noble gas.", "properties": {"work of separation": {"bar": "missed, with an error in a change of 1.18 J/m², against a bar of 0.45 and 1.44 for predicting no change", "least_change_taken_as_resolved": "1.45 J/m²"}, "contact potential": {"bar": "missed, with an error in a change of 0.41 eV, against a bar of 0.30 and 0.82 for predicting no change", "least_change_taken_as_resolved": "0.45 eV"}}}, "warnings": ["Nothing tests how far the two crystals would react in time, or whether this interface could be grown. Other faces, endings or oxygen contents can give very different values."], "substrate": {"formula": "PtGe", "space_group": "Pnma", "lattice_lengths_A": [5.757, 3.713, 6.092], "face": "(011)", "cells_in_the_ending": 1, "outer_planes_before_relaxing": "Ge₂, Pt₂ at 0.9 Å, Pt₂ at 1.3 Å, Ge₂ at 2.1 Å", "on_the_relaxed_bare_face": "each element's outermost atom lies at a depth of 0.0 Å for Ge and 1.0 Å for Pt", "bare_work_function_eV": 4.88}, "film": {"formula": "Ag", "space_group": "Fm-3m", "lattice_lengths_A": [4.083, 4.083, 4.083], "face": "(100)", "cells_in_the_ending": 1, "outer_planes_before_relaxing": "Ag, Ag at 2.0 Å", "note": "The lattice lengths are the unstrained crystal's, and the bare levels the strained film's.", "bare_work_function_eV": 4.34}, "fit": "10 cells of Ag(100) on 2 of PtGe(011), with [011] along [100], in 82.1 Å² and 124 atoms; the film is strained by −0.3% and −1.1% in the plane and +1.0% along its normal", "values": {"work_of_separation_J_per_m2": 1.83, "shortest_distance_across_A": 2.48, "contact_potential_eV": -0.54}, "standard_errors": {}, "definitions": {"work_of_separation_J_per_m2": "The energy to part the interface into two relaxed slabs, with the film still strained.", "shortest_distance_across_A": "The shortest distance between an atom of the substrate and one of the film.", "contact_potential_eV": "The film's work function less the substrate's, on the bare faces that join."}, "search": ["the learned potential PET-MAD, with D3's dispersion, relaxed 32 placings, and has a work of separation of 1.96 J/m² for this one", "PtGe ends, before relaxing and in one cell of its face, in Ge₂, Pt₂ at 0.9 Å, Pt₂ at 1.3 Å, Ge₂ at 2.1 Å"], "other_endings": [], "bonding": "shortest distance across 2.48 Å (Ag–Ge, the film's atom first); contacts within 1.17 times their covalent radii and 0.7 Å of both atoms' shortest: Ag–Ge 14.6 per nm² at 2.48–3.05 Å, Ag–Pt 8.5 per nm² at 2.86–3.05 Å", "structure": {"cell_A": [[5.757, 0.0, 0.0], [0.0, 14.268, 0.0], [0.0, 0.0, 38.4]], "symbols": "Ge Ge Pt Pt Pt Pt Ge Ge Ge Ge Pt Pt Pt Pt Ge Ge Ge Ge Pt Pt Pt Pt Ge Ge Ge Ge Pt Pt Pt Pt Ge Ge Ge Ge Pt Pt Pt Pt Ge Ge Ge Ge Pt Pt Pt Pt Ge Ge Ge Ge Pt Pt Pt Pt Ge Ge Ge Ge Pt Pt Pt Pt Ge Ge Ag Ag Ag Ag Ag Ag Ag Ag Ag Ag Ag Ag Ag Ag Ag Ag Ag Ag Ag Ag Ag Ag Ag Ag Ag Ag Ag Ag Ag Ag Ag Ag Ag Ag Ag Ag Ag Ag Ag Ag Ag Ag Ag Ag Ag Ag Ag Ag Ag Ag Ag Ag Ag Ag Ag Ag Ag Ag Ag Ag", "substrate_atoms": 64, "positions_from_the_learned_potential_A": [[4.76, 3.07, 7.39], [3.88, 6.64, 7.39], [2.88, 1.64, 8.32], [5.76, 5.21, 8.33], [2.94, 4.55, 8.54], [5.7, 0.99, 8.54], [1.07, 3.09, 9.34], [1.81, 6.66, 9.34], [4.63, 4.9, 10.49], [4.0, 1.34, 10.49], [2.84, 3.41, 11.39], [0.04, 6.98, 11.39], [2.88, 6.4, 11.68], [5.75, 2.83, 11.68], [1.07, 4.93, 12.6], [1.81, 1.36, 12.6], [4.69, 6.81, 13.63], [3.95, 3.24, 13.63], [2.87, 5.35, 14.53], [0.0, 1.78, 14.53], [2.9, 1.18, 14.83], [5.72, 4.76, 14.84], [1.12, 6.85, 15.72], [1.76, 3.28, 15.7], [4.71, 1.54, 16.85], [3.91, 5.12, 16.86], [2.83, 0.1, 17.65], [0.02, 3.67, 17.69], [2.9, 2.99, 17.87], [5.72, 6.58, 17.87], [1.05, 1.58, 18.85], [1.8, 5.09, 18.8], [4.76, 10.21, 7.39], [3.88, 13.78, 7.39], [2.88, 8.77, 8.32], [5.76, 12.34, 8.33], [2.94, 11.69, 8.54], [5.7, 8.12, 8.54], [1.07, 10.23, 9.34], [1.81, 13.8, 9.34], [4.63, 12.04, 10.49], [4.0, 8.47, 10.49], [2.84, 10.54, 11.39], [0.04, 14.11, 11.39], [2.88, 13.53, 11.68], [5.75, 9.97, 11.68], [1.07, 12.06, 12.6], [1.81, 8.5, 12.6], [4.69, 13.94, 13.63], [3.95, 10.38, 13.63], [2.87, 12.48, 14.54], [0.01, 8.92, 14.53], [2.91, 8.32, 14.85], [5.73, 11.88, 14.83], [1.09, 13.98, 15.72], [1.79, 10.41, 15.75], [4.66, 8.68, 16.85], [3.94, 12.25, 16.85], [2.84, 7.22, 17.8], [0.05, 10.8, 17.66], [2.93, 10.17, 17.97], [5.71, 13.72, 17.92], [1.02, 8.72, 18.74], [1.84, 12.33, 18.77], [4.25, 1.66, 31.01], [2.81, 3.09, 28.98], [4.25, 1.66, 26.91], [2.8, 3.08, 24.83], [4.19, 1.66, 22.74], [2.7, 3.12, 20.71], [4.25, 13.08, 31.01], [2.81, 0.23, 28.98], [4.25, 13.08, 26.91], [2.8, 0.24, 24.84], [4.28, 13.09, 22.78], [2.84, 0.21, 20.59], [4.25, 10.22, 31.01], [2.81, 11.65, 28.98], [4.25, 10.22, 26.91], [2.81, 11.67, 24.85], [4.25, 10.23, 22.86], [2.9, 11.58, 20.87], [4.25, 7.37, 31.01], [2.81, 8.79, 28.98], [4.25, 7.37, 26.91], [2.82, 8.8, 24.88], [4.27, 7.36, 22.86], [2.83, 8.8, 20.66], [4.25, 4.52, 31.01], [2.81, 5.94, 28.98], [4.25, 4.52, 26.91], [2.83, 5.92, 24.86], [4.28, 4.49, 22.79], [3.01, 6.01, 20.8], [1.37, 1.66, 31.01], [5.69, 3.09, 28.98], [1.38, 1.66, 26.91], [5.68, 3.08, 24.85], [1.32, 1.67, 22.74], [5.49, 3.13, 20.59], [1.37, 13.08, 31.01], [5.69, 0.23, 28.98], [1.38, 13.08, 26.91], [5.68, 0.25, 24.83], [1.38, 13.09, 22.76], [5.62, 0.22, 20.73], [1.37, 10.22, 31.01], [5.69, 11.65, 28.98], [1.38, 10.22, 26.91], [5.7, 11.67, 24.87], [1.36, 10.24, 22.83], [5.66, 11.64, 20.54], [1.37, 7.37, 31.01], [5.69, 8.79, 28.98], [1.38, 7.37, 26.91], [5.7, 8.8, 24.87], [1.42, 7.38, 22.82], [5.6, 8.8, 20.91], [1.37, 4.52, 31.01], [5.69, 5.94, 28.98], [1.38, 4.52, 26.91], [5.71, 5.93, 24.86], [1.37, 4.52, 22.79], [0.03, 5.97, 20.7]], "relaxed_positions_A": [[4.76, 3.07, 7.39], [3.88, 6.64, 7.39], [2.88, 1.64, 8.32], [5.76, 5.21, 8.33], [2.94, 4.55, 8.54], [5.7, 0.99, 8.54], [1.07, 3.09, 9.34], [1.81, 6.66, 9.34], [4.63, 4.9, 10.49], [4.0, 1.34, 10.49], [2.84, 3.41, 11.39], [0.04, 6.98, 11.39], [2.88, 6.4, 11.68], [5.75, 2.83, 11.68], [1.07, 4.93, 12.6], [1.81, 1.36, 12.6], [4.69, 6.81, 13.63], [3.95, 3.24, 13.63], [2.89, 5.34, 14.53], [-0.02, 1.77, 14.54], [2.89, 1.18, 14.83], [5.73, 4.75, 14.84], [1.14, 6.83, 15.72], [1.75, 3.26, 15.7], [4.7, 1.52, 16.86], [3.92, 5.1, 16.86], [2.84, 0.08, 17.68], [0.0, 3.63, 17.71], [2.88, 2.97, 17.86], [5.72, 6.54, 17.87], [1.06, 1.55, 18.84], [1.79, 5.07, 18.8], [4.76, 10.21, 7.39], [3.88, 13.78, 7.39], [2.88, 8.77, 8.32], [5.76, 12.34, 8.33], [2.94, 11.69, 8.54], [5.7, 8.12, 8.54], [1.07, 10.23, 9.34], [1.81, 13.8, 9.34], [4.63, 12.04, 10.49], [4.0, 8.47, 10.49], [2.84, 10.54, 11.39], [0.04, 14.11, 11.39], [2.88, 13.53, 11.68], [5.75, 9.97, 11.68], [1.07, 12.06, 12.6], [1.81, 8.5, 12.6], [4.69, 13.94, 13.63], [3.95, 10.38, 13.63], [2.89, 12.47, 14.54], [-0.01, 8.91, 14.54], [2.9, 8.32, 14.84], [5.74, 11.88, 14.83], [1.1, 13.96, 15.72], [1.76, 10.39, 15.74], [4.67, 8.66, 16.86], [3.93, 12.23, 16.86], [2.85, 7.2, 17.77], [0.01, 10.78, 17.71], [2.9, 10.13, 17.93], [5.71, 13.69, 17.91], [1.02, 8.68, 18.75], [1.82, 12.29, 18.76], [4.26, 1.66, 31.03], [2.82, 3.09, 29.0], [4.26, 1.66, 26.93], [2.8, 3.08, 24.84], [4.2, 1.67, 22.74], [2.73, 3.11, 20.71], [4.26, 13.08, 31.03], [2.82, 0.23, 29.0], [4.26, 13.08, 26.93], [2.8, 0.24, 24.84], [4.28, 13.1, 22.79], [2.83, 0.22, 20.61], [4.26, 10.22, 31.03], [2.82, 11.65, 29.0], [4.26, 10.22, 26.93], [2.82, 11.67, 24.86], [4.26, 10.23, 22.86], [2.94, 11.59, 20.87], [4.26, 7.37, 31.03], [2.82, 8.79, 29.0], [4.26, 7.37, 26.93], [2.82, 8.8, 24.88], [4.28, 7.35, 22.86], [2.84, 8.8, 20.68], [4.26, 4.52, 31.03], [2.82, 5.94, 29.0], [4.26, 4.52, 26.93], [2.83, 5.92, 24.87], [4.29, 4.49, 22.79], [3.01, 6.0, 20.8], [1.38, 1.66, 31.03], [5.7, 3.09, 29.0], [1.38, 1.66, 26.93], [5.69, 3.08, 24.85], [1.32, 1.66, 22.74], [5.52, 3.14, 20.61], [1.38, 13.08, 31.03], [5.7, 0.23, 29.0], [1.38, 13.08, 26.93], [5.69, 0.25, 24.84], [1.38, 13.08, 22.76], [5.62, 0.2, 20.73], [1.38, 10.22, 31.03], [5.7, 11.65, 29.0], [1.38, 10.22, 26.93], [5.7, 11.67, 24.87], [1.38, 10.23, 22.83], [5.7, 11.63, 20.6], [1.38, 7.37, 31.03], [5.7, 8.79, 29.0], [1.38, 7.37, 26.93], [5.71, 8.79, 24.88], [1.42, 7.37, 22.83], [5.6, 8.8, 20.92], [1.38, 4.52, 31.03], [5.7, 5.94, 29.0], [1.38, 4.52, 26.93], [5.71, 5.93, 24.87], [1.38, 4.51, 22.78], [0.03, 5.97, 20.71]], "largest_force_eV_per_A": 0.036}, "run_times": ["structure search with the learned potential PET-MAD and D3 (124 atoms): 160 s on 16 vCPUs (AMD EPYC).", "r²SCAN+rVV10 relaxation of a slab in our DFT code, 3 runs (60 to 124 atoms): 42 to 689 s each on 16 vCPUs (Intel Xeon).", "r²SCAN+rVV10 single point of a slab in our DFT code, 3 runs (60 to 124 atoms): 47 to 456 s each on 16 vCPUs (Intel Xeon)."]}